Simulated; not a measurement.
{"property": "binding of a point defect to a dislocation", "host": "GaAs", "host_structure": "zinc-blende", "dislocation": "90° Shockley partial", "burgers_vector": "1/6⟨112⟩, 2.31 Å long", "line": "⟨110⟩", "glide_plane": "{111}", "core": "Ga core", "form": "glide set, with the double-period reconstruction", "defect": "C in place of Ga", "series": ["Substitutes for Ga, and its vacancy, at the 90° Shockley partial (Ga core; double period) in GaAs, by defect", "C in place of Ga at the dislocations of GaAs, by dislocation"], "definition": "The defect's energy in the perfect crystal less that at its best place found at the core, each over the same cell without it, so that a positive value means attraction. The defect is defined by the atoms added and removed, and may take any shape. The main value has the Fermi level at the middle of each method's own gap, and on each side the charge that HSE06 makes stable there, among those found. The cores' own bands keep their filling. The guest has left its site and is bonded to Ga, as when it changes places with a neighbour, both at the core and in the perfect crystal. No start had the guest and that neighbour far apart, which may be lower still.", "cell": "A periodic cell of 576 atoms, 16.0 Å long along the line, has two straight dislocations of opposite sign, joined by a ribbon of intrinsic stacking fault. Each lies 20 Å from the nearest other, and the cell was strained to cancel its mean stress, except along the line. The two cores are chemically unlike, and can carry opposite charges, which shifts each one's electrostatic potential. One dislocation takes the defect.", "method": "Plane-wave PAW DFT in our DFT code, at 0 K, with no vibrations or spin–orbit coupling. Every run has a cutoff of 330 eV (the middle of its fade, and below the program's default for many elements), with our DFT code's larger frozen core for As, and Gaussian smearing of 0.01 eV. r²SCAN relaxed the structures, at its own lattice. The values in HSE06 and a dielectric-dependent r²SCAN hybrid (8.6% exact exchange, which is 1/ε∞ in r²SCAN) are single points on those. Each supercell's energy follows our DFT code's search for lower electronic states, magnetic ones included. The reference is a perfect supercell of 576 atoms with the same length along the line. Forces are under 0.02 eV/Å, at the k-point (¼, ¼, ¼). Charged cells have Kumagai and Oba's correction, with r²SCAN's static permittivity (a mean of 13.7), and the two cells are aligned by the potential at the atoms farthest from the cores. A charge counts only where our own test finds its carriers bound to the defect, and not spread through the cell or along a core. A carrier that only a hybrid's own relaxation would trap is missed.", "search": "At the core the learned potential PET-MAD made 64 relaxations, from unlike sites and from random leaps. At each charge of the main search another learned potential relaxed 44 starts. DFT relaxed 27 structures: the lowest of those and some sites picked for their strain or bonding, and at other charges its own lowest and some with a bond opened, and some in which the guest had changed places with a neighbour, on selected bonds only. The perfect crystal was searched likewise, with 17 in DFT, some from such a change of places.", "known_errors": "This kind of calculation missed its small check against measurements. In Si, r²SCAN binds neutral O 44% and neutral B 90% more strongly than measured, and neutral Au 53% more weakly, though measurements average over sites. A weaker check of sites, mostly against images of nitride alloys, passed with 9 of 10: in eight cases in GaN, AlN and diamond (four from one experiment) r²SCAN puts the solute on the observed side of the core, as its size alone would, and in GaN it picks the dislocation that gathers more Al, but not the one that gathers more Mg. Binding energies in other hosts, and the charge levels, are unchecked. In 15 repeats, a cell with 1.8 times the atoms changed r²SCAN's binding by 0.025 eV (3%) on average, and by up to 0.08 eV (20%) for a charged dopant in GaAs. In 5, a longer line changed it by 0.016 eV (1%) on average. In 29 random cases, two searches from different seeds, one twice as wide and neither with exchanges of atoms, gave main values within 0.05 eV in 25. For a vacancy and an interstitial in SiC they differed by 0.6 and 0.7 eV (19 and 66%). In 6 cases the energy at some charge differed by over 0.1 eV, so the other charges and the levels are less sure. On 67 bindings in 14 semiconductors, r²SCAN in VASP differed by 0.024 eV (2%) on average, and at most by 0.18 eV (43%), for Cu in InP. That leaves out five in which VASP ended in another spin state, and those in which it gave no value. In 58 tests of r²SCAN, PBEsol and RPBE on small cells, these settings gave forces within 0.5% of those at 600 eV with the default cores.", "doubts": ["A charged defect's binding here includes the electrostatic potential of a charged line, which depends on the distance to the other core, and in a real crystal on its screening."], "charge": {"at_the_core": 1, "in_the_perfect_crystal": 1}, "binding_energy_eV": {"r²SCAN": 1.88, "HSE06": 1.94, "dielectric-dependent r²SCAN hybrid": 1.96}, "agreement": "All find attraction. They span 0.08 eV, or 4% of their mean size.", "by_charge": {"+2": {"r²SCAN at the core": "1 As + 3 Ga at 1.99–2.09 Å, 1.0 μB, but not stable while the clean core is neutral, so the core itself may hold these carriers", "r²SCAN in the perfect crystal": "not calculated"}, "+1": {"r²SCAN at the core": "1 As + 3 Ga at 1.99–2.09 Å, 0.0 μB", "r²SCAN in the perfect crystal": "1 As + 3 Ga at 2.01–2.11 Å, 0.0 μB", "binding_eV": {"r²SCAN": 1.88, "HSE06": 1.94}}, "0": {"r²SCAN at the core": "changes the other dislocation's bonds, probably by passing carriers to it", "r²SCAN in the perfect crystal": "1 As + 3 Ga at 2.06–2.08 Å, 1.0 μB"}, "−1": {"r²SCAN at the core": "changes the other dislocation's bonds, probably by passing carriers to it", "r²SCAN in the perfect crystal": "3 Ga + 1 As at 2.04–2.06 Å, 0.0 μB"}, "−2": {"r²SCAN at the core": "not calculated", "r²SCAN in the perfect crystal": "3 Ga + 1 As at 2.02–2.03 Å, 1.0 μB, and metastable, as freeing carriers to a band gains 0.58 eV"}, "−3": {"r²SCAN at the core": "not calculated", "r²SCAN in the perfect crystal": "leaves electrons in a band"}}, "charge_levels": {"about": "Transitions between the charges that count, in eV above the perfect crystal's valence edge, so with no shallow, hydrogen-like ones. HSE06 has only the charges that r²SCAN makes stable, or nearly so, in or near its gap, at the core or in the crystal. The core's are given only within the window in which the clean core stays neutral, as judged by the clean array's bands and by opening a bond to trap two carriers. Here it's narrowed by a deeper trap, which separate runs found by relaxing a guest's charged form without the guest.", "r²SCAN": {"crystal's_gap": 0.96, "in_the_perfect_crystal": {"+1/0": 0.46, "0/−1": 0.79}, "window": [0.25, 0.82], "at_the_core": "none found", "binding_eV_with_the_Fermi_level_at_the_window's_ends": [1.88, 1.49]}, "HSE06": {"crystal's_gap": 1.36, "in_the_perfect_crystal": {"+1/0": 0.75, "0/−1": 1.06}, "window": [0.48, 1.19], "at_the_core": "none found", "binding_eV_with_the_Fermi_level_at_the_window's_ends": [1.94, 1.37]}}, "by_place": {"about": "r²SCAN's binding at each unlike place that it relaxed, with the charge +1 there and in the perfect crystal. In the crystal the guest has changed places with a neighbour, so a place where it has kept its site is omitted, unless that is the best. Where the guest has left its site, x and y are its own, and the volume is that site's.", "columns": ["x from the core's middle (Å)", "y", "the clean site's volume (% over the crystal's)", "nearest atoms", "binding (eV)"], "rows": [[3.3, 2.9, 3.8, "1 As + 3 Ga at 1.99–2.09 Å", 1.88], [-3.4, 3.0, 2.7, "1 As + 3 Ga at 2.01–2.07 Å", 1.86], [4.1, -0.3, 3.8, "1 As + 3 Ga at 1.99–2.11 Å", 1.71], [-4.2, -0.3, 2.7, "1 As + 3 Ga at 1.99–2.13 Å", 1.69], [4.1, -0.3, 3.8, "1 As + 3 Ga at 2.01–2.10 Å", 1.41], [-4.2, -0.3, 2.7, "1 As + 3 Ga at 2.01–2.11 Å", 1.4], [-0.9, -0.3, -0.3, "1 As + 3 Ga at 2.05–2.12 Å", 1.28], [0.7, -0.3, -0.3, "1 As + 3 Ga at 1.98–2.18 Å", 1.19]]}, "structures_in_r²SCAN": {"about": "Of the main states. Atoms are given in Å from the guest, with z along the line, and at the core y normal to {111}. The crystal's nearest neighbours are 2.45 Å apart. A Löwdin charge depends on its basis, and suits only a comparison of the two places.", "clean_core": {"period_ang": 8.02, "in_8.02_ang_of_line": {"rings_of_3_4_5_or_7_atoms": {"5": 4, "7": 8}, "atoms_without_their_four_usual_neighbours": {"Ga bonded to 3 As and 1 Ga": 4}}, "shortest_and_longest_bonds_ang": {"Ga–As": [2.4, 2.6], "Ga–Ga": [2.47, 2.47]}, "least_and_greatest_bond_angle_deg": [92, 136]}, "at_the_core": {"ang_from_the_core's_middle": 4.4, "side": "the extra half-plane's (compressed)", "clean_site's_Voronoi_volume_percent_over_the_crystal's": 3.8, "clean_site's_neighbours": {"As": 3, "Ga": 1}, "electron's_potential_energy_at_the_clean_site_over_the_far_atoms'_eV": 0.72, "nearest_atoms": "1 As + 3 Ga at 1.99–2.09 Å", "ang_off_its_site": 2.37, "host_atoms_that_moved_over_0.3_bonds": 1, "Lowdin_charge_e": -0.71, "moment_added_to_the_cell_muB": 0.0, "charge_correction_eV": 0.06, "shape": "The guest has left its site and is bonded to Ga, as when it changes places with a neighbour. The clean site is the one that it has left.", "atoms": ["C 0.00 0.00 0.00", "As -0.41 -1.94 0.15", "Ga 1.93 0.66 -0.02", "Ga -0.94 0.77 1.67", "Ga -0.95 0.64 -1.75", "As 0.64 -3.19 -1.84", "As -3.30 0.10 1.84", "As 3.30 -0.03 1.93", "As 3.28 -0.03 -1.97", "As 0.83 -3.21 1.94", "As -1.05 3.13 -1.99", "As -0.06 -0.01 3.88", "As 2.30 3.13 -0.01", "As -1.04 3.22 1.93", "As -3.31 -0.02 -2.09", "Ga -2.94 -2.25 1.43", "As -0.07 -0.03 -3.97", "Ga 3.06 -2.46 -1.97"]}, "in_the_perfect_crystal": {"nearest_atoms": "1 As + 3 Ga at 2.01–2.11 Å", "ang_off_its_site": 2.38, "host_atoms_that_moved_over_0.3_bonds": 1, "Lowdin_charge_e": -0.68, "moment_added_to_the_cell_muB": 0.0, "charge_correction_eV": 0.06, "shape": "The guest has left its site and is bonded to Ga, as when it changes places with a neighbour.", "atoms": ["C 0.00 0.00 0.00", "As 0.00 -2.01 0.00", "Ga 1.98 0.74 0.00", "Ga -0.99 0.74 -1.72", "Ga -0.99 0.74 1.72", "As 1.14 -3.11 1.98", "As -2.28 -3.11 0.00", "As 1.14 -3.11 -1.98", "As -3.39 0.10 1.97", "As -3.39 0.10 -1.97", "As 3.40 0.11 1.95", "As 3.40 0.11 -1.96", "As -0.01 0.11 3.93", "As -0.01 0.11 -3.93", "As -1.12 3.24 1.95", "As -1.12 3.24 -1.95", "As 2.25 3.24 0.00"]}}, "run_times": ["r²SCAN relaxation of the host alone in the dipole's cell, with a search for lower electronic states, in our DFT code (576 atoms): 49 s on one H100.", "a search of a defect's sites and shapes, with the learned potential PET-MAD, 2 runs (576 atoms): 249 to 312 s each on 16 vCPUs (AMD EPYC).", "r²SCAN relaxation of the defect in the dipole's cell, with a search for lower electronic states, in our DFT code, 27 runs (576 atoms): 45 to 303 s each on one H100.", "relaxations with a learned potential, and not DFT, 9 runs (576 atoms): 2 to 8 s each on one shared H100.", "r²SCAN relaxation of the host after the guest has left, in the dipole's cell, with a search for lower electronic states, in our DFT code, 2 runs (576 atoms): 49 s each on one H100.", "HSE06 single point of the defect in the dipole's cell, with a search for lower electronic states, in our DFT code, 2 runs (576 atoms): 101 to 106 s each on one H100.", "HSE06 single point of the host alone in the dipole's cell, with a search for lower electronic states, in our DFT code (576 atoms): 87 s on one H200.", "r²SCAN relaxation of carriers that the clean core traps, in the dipole's cell, with a search for lower electronic states, in our DFT code, 2 runs (576 atoms): 49 to 93 s each on one H200.", "HSE06 single point of carriers that the clean core traps, in the dipole's cell, with a search for lower electronic states, in our DFT code (576 atoms): 87 s on one H200.", "dielectric-dependent r²SCAN hybrid single point of the defect in the dipole's cell, with a search for lower electronic states, in our DFT code (576 atoms): 128 s on one H100.", "dielectric-dependent r²SCAN hybrid single point of the host alone in the dipole's cell, with a search for lower electronic states, in our DFT code (576 atoms): 120 s on one H200.", "r²SCAN relaxation of the host alone in the perfect supercell, with a search for lower electronic states, in our DFT code (576 atoms): 41 s on one H100.", "r²SCAN relaxation of the defect in the perfect supercell, with a search for lower electronic states, in our DFT code, 7 runs (576 atoms): 44 to 136 s each on one H200.", "r²SCAN relaxation of the defect in the perfect supercell, with a search for lower electronic states, in our DFT code, 10 runs (576 atoms): 45 to 163 s each on one H100.", "HSE06 single point of the defect in the perfect supercell, with a search for lower electronic states, in our DFT code, 3 runs (576 atoms): 92 to 110 s each on one H100.", "HSE06 single point of the host alone in the perfect supercell, with a search for lower electronic states, in our DFT code (576 atoms): 87 s on one H200.", "dielectric-dependent r²SCAN hybrid single point of the defect in the perfect supercell, with a search for lower electronic states, in our DFT code (576 atoms): 124 s on one H100.", "dielectric-dependent r²SCAN hybrid single point of the host alone in the perfect supercell, with a search for lower electronic states, in our DFT code (576 atoms): 114 s on one H200."]}